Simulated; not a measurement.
{"compound": "C7H12Cl3N3Si", "formula": "C7H12Cl3N3Si", "g_per_mol": 272.6, "smiles": "Cl[Si-]1(Cl)(Cl)N2CCC[N+]3=C2N1CCC3", "crystal": "The start is a measured structure (at 100 K, Rajendra S. Ghadwal et al., 2011, doi:10.1021/ic1020548; COD 4324169). As it's used here, it's in P2_1/c and is made of molecules, with 4 C7H12Cl3N3Si in a primitive cell.", "method": "Plane-wave PAW DFT in VASP 6.6.1, at 520 eV, without spin–orbit coupling. rev-vdW-DF2 relaxed the crystal, with its cell and in its starting symmetry unless a mode at Γ proved clearly unstable, and the free molecule. r²SCAN-D4, r²SCAN+rVV10 and, in all but the dearest crystals, PBE0-D4 are single points on those structures. The compound is taken to stay this crystal and to evaporate whole: melting, other crystal forms, the loss of a ligand and decomposition weren't calculated, so a value doesn't show that it can be sublimed. Each molecule is in a cube that keeps it over 9 Å from its images, with a dipole correction. The crystal's k-mesh is 2×2×2 for its energies, in a primitive cell of 8.1×10.5×13.5 Å, and repeats over at least 10.5 Å for its relaxation. PBE0's exact exchange is cut off at 7 Å in both phases. No larger or smaller molecule was tried in the vapour. Its vibrations weren't calculated, so it has no vapour pressure, and the crystal's stability is untested.", "known_errors": ["In a check against measurements, rev-vdW-DF2 met our marks for enthalpies and temperatures, but missed our mark for changes between like compounds. They're mostly halides, carbonyls, cyclopentadienyls and β-diketonates, with no amide or alkoxide. Some vibrations, single points and gases' shapes were redone after its first scores.", "On 69 measured crystals the enthalpy's mean error was 13% in rev-vdW-DF2, 13% in r²SCAN-D4, 19% in r²SCAN+rVV10 and 11% in PBE0-D4, with biases of +8%, +3%, +17% and +3%. Part of that is the measurements', as two of one compound differ by 13% on average, in the 39 that have several. In rev-vdW-DF2 the change between 92 like pairs was off by 14 kJ/mol (81% of its mean size), with the right sign in 40 of the 53 changes of 10 kJ/mol or more.", "On 29, the kelvins at which a measured pressure is reached were off by 8%, 12%, 8% and 12%, in that order of methods, and the pressures by a mean 1.0, 1.6, 1.0 and 1.7 powers of ten. For the 16 metal-organics, hypothetical packings included, log10 of the calculated pressure over the measured one averaged +1.2, +1.9, +0.1 and +2.4, and 9 M(acac)3's entropies of sublimation were 12 to 20% too high, which r²SCAN+rVV10's high enthalpies offset.", "Hypothetical packings were off by 24% in 25 enthalpies and 15% in 6 temperatures, in rev-vdW-DF2. The worst temperature, ZrBr4's, was off by -44%.", "A second DFT program, our DFT code, repeated 44 early crystals' static energies on the same structures. It differed by a mean 1.5% in r²SCAN+rVV10, but was always lower in rev-vdW-DF2: by 4 to 7% for compounds with carbon, and by up to 18% for halides.", "In small crystals, 680 eV (six tested) or finer grids (five) moved the static energies by 0.6% at most. Another 3 Å on the least vacuum and the mesh's least repeat (eleven) moved them by up to 0.3%, or 2% in SbI3. A larger cell for the vibrations moved six crystals' entropies by up to 1.6%, and their lowest optical modes by up to 7%, but in 39 whose first cell had forces of over 0.04 eV/Å it moved the entropy by up to 6%, and in 17 of those a low mode by 10 to 58%. ", "For a random 30 early molecules of over 35 atoms, a longer search of the gas's shapes, from another seed, gained at most 0.6 kJ/mol (0.3% of the static energy). "], "spin": {"net_unpaired_electrons": "0", "about": "No other spin of the crystal's own molecule was calculated."}, "sublimation": [{"change": "C7H12Cl3N3Si, crystal → C7H12Cl3N3Si, gas", "static_energy_kJ_per_mol": {"rev-vdW-DF2": 135.0, "r²SCAN-D4": 124.4, "r²SCAN+rVV10": 138.0, "PBE0-D4": 124.2, "range": "13.8 kJ/mol, 11% of their mean size"}, "enthalpy_at_298_K_kJ_per_mol_guessed_as_2RT_less": {"rev-vdW-DF2": 130.0, "r²SCAN-D4": 119.5, "r²SCAN+rVV10": 133.0, "PBE0-D4": 119.3, "range": "13.7 kJ/mol, 11% of their mean size"}}], "parts_of_the_first_static_energy_kJ_per_mol": {"parting_the_rigid_molecules_in_rev-vdW-DF2": 147.2, "their_relaxing_in_the_gas_in_rev-vdW-DF2": -12.3, "the_D4_term_of_r²SCAN-D4": 59.3, "the_D4_term_of_PBE0-D4": 101.6}, "in_rev-vdW-DF2": {"mean_bonds_Å": {"measured": {"Si–Cl": 2.112, "Si–N": 1.826}, "relaxed_crystal": {"Si–Cl": 2.138, "Si–N": 1.841}, "gas": {"Si–Cl": 2.107, "Si–N": 1.886}}, "crystal": {"density_g_per_cm3": 1.601, "short_contacts_between_molecules_Å": {"Cl···H": 2.71, "Cl···C": 3.33, "Cl···Cl": 3.47}, "space_group": "P2_1/c", "hall_symbol": "-P 2ybc", "cell_Å_and_degrees": [10.538, 8.07, 15.53, 90.0, 121.075, 90.0], "fractional_sites": "Cl 0.0980 0.3551 0.7393; Cl 0.1075 0.0347 0.6286; Cl 0.4237 0.2295 0.8005; Si 0.2265 0.1250 0.7784; N 0.2642 0.8297 0.9657; N 0.2996 0.9140 0.8322; N 0.2152 0.0987 0.8895; C 0.2620 0.9386 0.9012; C 0.2919 0.6557 0.9529; C 0.2009 0.8788 0.0266; C 0.3320 0.7482 0.8126; C 0.1549 0.1652 0.9481; C 0.3930 0.6460 0.9094; C 0.2203 0.0655 0.0461; H 0.1850 0.5932 0.9029; H 0.3438 0.5959 0.0273; H 0.2594 0.8093 0.0977; H 0.0828 0.8422 0.9872; H 0.4143 0.7545 0.7892; H 0.2308 0.6891 0.7510; H 0.0324 0.1570 0.9049; H 0.1836 0.2973 0.9642; H 0.4035 0.5158 0.8930; H 0.5041 0.6929 0.9658; H 0.3398 0.0928 0.0937; H 0.1679 0.1031 0.0886"}, "gas": {"C7H12Cl3N3Si": {"search": "The learned potential OrbMol-v2 relaxed 8 shaken starts, with any groups turned, and no other isomer tried. DFT relaxed the shape that it has in the crystal's start, and the potential's lowest. They ended within 0.3 kJ/mol.", "dipole_D": 9.72, "structure_Å": "Cl -0.486 -2.304 1.817; Cl -0.582 -2.246 -1.353; Cl -2.601 -0.239 0.684; Si -0.665 -0.881 0.226; N 1.574 1.957 -0.490; N -0.362 0.649 -0.970; N 0.808 0.038 0.725; C 0.717 0.948 -0.277; C 1.385 2.724 -1.724; C 2.819 1.984 0.279; C -0.772 1.430 -2.115; C 1.972 -0.019 1.592; C -0.112 2.816 -2.046; C 2.583 1.386 1.671; H 1.939 2.249 -2.558; H 1.809 3.728 -1.570; H 3.147 3.033 0.360; H 3.613 1.426 -0.255; H -1.870 1.530 -2.114; H -0.494 0.908 -3.051; H 2.714 -0.741 1.201; H 1.664 -0.373 2.586; H -0.246 3.348 -3.000; H -0.603 3.411 -1.259; H 1.903 2.047 2.232; H 3.540 1.348 2.213"}}}, "run_times": ["r²SCAN single point on a molecule, to choose its spin, in VASP (26 atoms): 61 s on 16 vCPUs (AMD EPYC).", "rev-vdW-DF2 relaxation of a crystal and its cell in VASP (104 atoms): 272 s on 16 vCPUs (AMD EPYC).", "single points on a crystal, up to r²SCAN+rVV10, in VASP (104 atoms): 453 s on 16 vCPUs (AMD EPYC).", "single points on a crystal, up to PBE0, in VASP (104 atoms): 3,792 s on 16 vCPUs (Intel Xeon).", "rev-vdW-DF2 single point on a molecule in its crystal's shape, in VASP (26 atoms): 69 s on 16 vCPUs (AMD EPYC).", "a search of a molecule's shapes, with the learned potential OrbMol-v2 (26 atoms): 28 s on 8 vCPUs (AMD EPYC).", "rev-vdW-DF2 relaxation of a molecule in VASP, 2 runs (26 atoms): 276 to 713 s each on 16 vCPUs (AMD EPYC, Intel Xeon).", "single points on a molecule, up to r²SCAN+rVV10, in VASP (26 atoms): 282 s on 16 vCPUs (AMD EPYC).", "single points on a molecule, up to PBE0, in VASP (26 atoms): 191 s on 16 vCPUs (AMD EPYC)."]}